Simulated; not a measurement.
{"formula": "Ti2CS", "space_group": "P6_3/mmc", "property": "the elastic constants, and the bulk, shear and Young's moduli", "method": {"name": "small strains, starting from the crystal as relaxed in LDA", "program": "our DFT code", "run_in": "LDA", "as_run": ["Our DFT code strained the relaxed crystal, in LDA."], "in_general": "The cell is strained slightly along each independent direction, its atoms are relaxed, and the elastic constants are read from the stresses, in the ground state's own method and magnetic order. The moduli are Hill's means for a dense polycrystal at 0 K. They say how a perfect crystal gives at first, and nothing of when it yields or breaks. Our DFT code, VASP or ABINIT gives the forces and stresses, and our own scripts fit the constants to them. Outside our DFT code they also relax the atoms, and they correct VASP's stress for its cutoff."}, "notes": ["Our DFT code strained the relaxed crystal, in LDA."], "structure": {"cell": {"a": 3.141, "c": 11.054}, "sites": [["Ti", "4f", "1/3", "2/3", 0.6], ["C", "2a", 0, 0, 0], ["S", "2c", "1/3", "2/3", 0.25]], "relaxed_in": "LDA", "starting_structure": "a measured one from the Crystallography Open Database"}, "values": {"bulk_modulus_in_GPa": 209, "shear_modulus_in_GPa": 153, "Young's_modulus_in_GPa": 369}, "notes_on_the_results": {"notes": ["Elastic constants in GPa (atoms relaxed under strains of about 2%, x along a and y in the plane of a and b): C₁₁ = 376, C₁₂ = 113, C₁₃ = 126, C₃₃ = 401, C₄₄ = 192.", "A polycrystal, by Hill's mean: bulk modulus 209 GPa, shear modulus 153 GPa, Young's modulus 369 GPa, Poisson's ratio 0.21."]}, "run_times": {"this_calculation": ["Our DFT code, LDA relaxation in a fixed cell for the elastic constants, 4 runs (8 atoms, 2,904 k-points): from 5 s (3 steps) to 29 s (4 steps) on 16 vCPUs (AMD EPYC), summing to 67 s."]}}